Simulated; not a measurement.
{"series": "Pb on Al's site in AlN, at each charge, as a scatterer of heat", "what_changes": "the charge", "about": "These values are gathered from the members' own records, and the series may have further members that aren't given here. A pair of members is compared in the methods that have both. The methods disagree on it if two put it in opposite orders, each by more than any stated margin, and it's otherwise too close to tell if one is within that margin. Signs are counted likewise. A percentage is null where the mean size is within the margin. Agreement between methods doesn't show that they're right.", "quantities": [{"quantity": "the thermal resistivity that 1e20 defects per cm³ add at 300 K, in m K/kW", "methods_and_checks": ["Each value is from VASP's force constants in that method, our T-matrix for one defect, and phono3py's Boltzmann equation, with our own sum over the three lowest branches. HSE06 and PBEsol take part of their force constants from r²SCAN, so the three aren't independent. Scattering by free carriers is left out, and for dopants that give them the measured added resistivity is typically four times r²SCAN's. For other impurities r²SCAN's is typically off by a factor of 1.6, either way. Both missed our pass mark of 1.5. Defects nearly always lower the conductivity, so the tally of signs says little here."], "members": [{"member": "a charge of +1", "r²SCAN": 5.87, "HSE06": 5.91, "PBEsol": 6.25}, {"member": "a charge of −1", "r²SCAN": 8.05, "HSE06": 8.1, "PBEsol": 8.55}], "agreement": {"all methods": {"on_each_member's_sign": {"agree": 2, "disagree": 0}, "on_each_pair's_order": {"agree": 1, "disagree": 0}}, "HSE06 against r²SCAN": {"on_each_member's_sign": {"agree": 2, "disagree": 0}, "on_each_pair's_order": {"agree": 1, "disagree": 0}, "mean_difference": 0.045, "mean_absolute_difference_as_percent_of_the_mean_size": 0.6, "mean_absolute_difference_in_changes_between_members_as_percent_of_their_mean_size": 0.5}, "PBEsol against r²SCAN": {"on_each_member's_sign": {"agree": 2, "disagree": 0}, "on_each_pair's_order": {"agree": 1, "disagree": 0}, "mean_difference": 0.44, "mean_absolute_difference_as_percent_of_the_mean_size": 6.3, "mean_absolute_difference_in_changes_between_members_as_percent_of_their_mean_size": 5.5}}}, {"quantity": "the fall in the conductivity, as a mean over directions, at 300 K with 1e20 defects per cm³, in per cent", "methods_and_checks": ["Each value is from VASP's force constants in that method, our T-matrix for one defect, and phono3py's Boltzmann equation, with our own sum over the three lowest branches. HSE06 and PBEsol take part of their force constants from r²SCAN, so the three aren't independent. Scattering by free carriers is left out, and for dopants that give them the measured added resistivity is typically four times r²SCAN's. For other impurities r²SCAN's is typically off by a factor of 1.6, either way. Both missed our pass mark of 1.5. Defects nearly always lower the conductivity, so the tally of signs says little here."], "members": [{"member": "a charge of +1", "r²SCAN": 66.6, "HSE06": 66.4, "PBEsol": 65.8}, {"member": "a charge of −1", "r²SCAN": 73.2, "HSE06": 73.0, "PBEsol": 72.5}], "agreement": {"margin": 1.0, "all methods": {"on_each_member's_sign": {"agree": 2, "disagree": 0}, "on_each_pair's_order": {"agree": 1, "disagree": 0}}, "HSE06 against r²SCAN": {"on_each_member's_sign": {"agree": 2, "disagree": 0}, "on_each_pair's_order": {"agree": 1, "disagree": 0}, "mean_difference": -0.2, "mean_absolute_difference_as_percent_of_the_mean_size": 0.3, "mean_absolute_difference_in_changes_between_members_as_percent_of_their_mean_size": 0.0}, "PBEsol against r²SCAN": {"on_each_member's_sign": {"agree": 2, "disagree": 0}, "on_each_pair's_order": {"agree": 1, "disagree": 0}, "mean_difference": -0.75, "mean_absolute_difference_as_percent_of_the_mean_size": 1.1, "mean_absolute_difference_in_changes_between_members_as_percent_of_their_mean_size": 1.5}}}, {"quantity": "the guest's mean stiffness against being moved alone, as a change in per cent from that of the atom that it replaces", "methods_and_checks": ["Each value is from VASP's force constants in that method, our T-matrix for one defect, and phono3py's Boltzmann equation, with our own sum over the three lowest branches. HSE06 and PBEsol take part of their force constants from r²SCAN, so the three aren't independent. Scattering by free carriers is left out, and for dopants that give them the measured added resistivity is typically four times r²SCAN's. For other impurities r²SCAN's is typically off by a factor of 1.6, either way. Both missed our pass mark of 1.5."], "members": [{"member": "a charge of +1", "r²SCAN": 8.0, "HSE06": 13.0, "PBEsol": 9.0}, {"member": "a charge of −1", "r²SCAN": -29.0, "HSE06": -28.0, "PBEsol": -29.0}], "agreement": {"margin": 2.0, "all methods": {"on_each_member's_sign": {"agree": 2, "disagree": 0}, "on_each_pair's_order": {"agree": 1, "disagree": 0}}, "HSE06 against r²SCAN": {"on_each_member's_sign": {"agree": 2, "disagree": 0}, "on_each_pair's_order": {"agree": 1, "disagree": 0}, "mean_difference": 3.0, "mean_absolute_difference_as_percent_of_the_mean_size": 16.2, "mean_absolute_difference_in_changes_between_members_as_percent_of_their_mean_size": 10.8}, "PBEsol against r²SCAN": {"on_each_member's_sign": {"agree": 2, "disagree": 0}, "on_each_pair's_order": {"agree": 1, "disagree": 0}, "mean_difference": 0.5, "mean_absolute_difference_as_percent_of_the_mean_size": 2.7, "mean_absolute_difference_in_changes_between_members_as_percent_of_their_mean_size": 2.7}}}]}